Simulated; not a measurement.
{"material": "amorphous Si₇₁Zr₂₀B₉ oxide", "family": "silicate glasses and oxynitrides", "design": {"base": "Si", "second": "B", "second_percent": 9, "third": "Zr", "third_percent": 20, "fourth": null, "fourth_percent": 0, "nitrogen": 0}, "nominal_atomic_percent": {"B": 3.05, "O": 66.16, "Si": 24.03, "Zr": 6.77}, "method": "One cell of this glass, which learned potentials quenched from the melt and DFT then relaxed. One cell's values scatter about the glass's. Springs kept the hot anions from pairing. So fast a quench leaves more disorder than a real glass has, and the composition may really crystallise or unmix. VASP then calculated the cells in r²SCAN+rVV10 at one k-point, without spin. A cell counts as relaxed if no force is over 0.15 eV/Å. A learned potential proposes how the ions follow a strain or a field, and directions in which it slides are pinned. That can leave one cell's modulus a fifth too high. The moduli are Voigt's averages, an upper bound. Neighbours are counted within 1.32 times the cation's usual distance to its three nearest anions, and their means are over the cations. The mean bond length averages each kind of bond's median. The formation energy is from the elements' crystals and molecules, whose runs had their own cutoff and k-meshes, with no correction. The electrons' responses are plain r²SCAN's. The spectrum is of independent electrons on a finer mesh, with the empty bands raised by HSE06's shift. Tauc's line is fitted where α is 30,000 to 200,000 per cm, and no gap is given where it ends well below the cells' lowest transitions. The index is at 633 nm, from ε∞ in a finite field, with that spectrum's dispersion.", "check_against_measurements": {"summary": "Against measurements on dense films and bulk glasses of oxides and oxynitrides, this method's mean error, and its root-mean-square error in a change, were: density 1% low and 5% (45 cases); Young's modulus 18% low and 21% (29 cases); index 1% high and 3% (34 cases); dielectric constant κ 3% low and 37% (76 cases); Tauc gap 13% low and 23% (31 cases, and 1 with no value). Over amorphous materials of all sorts, they were 1% high and 2% for 50 bond lengths, and 1% high and 13% for 53 coordination numbers. No formation energy or thermal conductivity was compared.", "properties": {"density": {"bar": "met", "least_change_taken_as_resolved": "12%"}, "Young's modulus": {"bar": "missed, with an error in a change of 21% (23% among films), against a bar of 11% and 64% for predicting no change", "least_change_taken_as_resolved": "26%"}, "refractive index": {"bar": "missed, with an error in a change of 4.1% among films, against a bar of 3.5% and 19% for predicting no change", "least_change_taken_as_resolved": "7%"}, "dielectric constant κ": {"bar": "missed, with an error in a change of 37% (45% among films), against a bar of 15% and 90% for predicting no change", "least_change_taken_as_resolved": "57%"}, "Tauc gap": {"bar": "missed, with an error in a change of 23%, against a bar of 9% and 39% for predicting no change", "least_change_taken_as_resolved": "26%"}, "mean bond length": {"bar": "missed, with an error in a change of 2.7% among films, against a bar of 2% and 22% for predicting no change", "least_change_taken_as_resolved": "4%"}, "mean coordination number": {"bar": "missed, with an error in a change of 13% (15% among films), against a bar of 10% and 69% for predicting no change", "least_change_taken_as_resolved": "17%"}}}, "atoms_in_the_cell": {"B": 2, "O": 65, "Si": 24, "Zr": 7}, "density_g_per_cm3": 2.557, "youngs_modulus_gpa": 50.208, "mean_coordination": 4.061, "mean_bond_length_angstrom": 1.695, "formation_energy_ev_per_atom": -3.058, "static_dielectric_constant": 4.822, "refractive_index": 1.546, "tauc_gap_ev": 6.271, "bulk_modulus_gpa": 24.569, "shear_modulus_gpa": 21.652, "electronic_dielectric_constant": 2.352, "hse06_gap_between_levels_at_gamma_ev": 5.431, "failures": [], "structure_from_the_learned_potential": {"cubic_cell_side_angstrom": 11.559, "positions_angstrom": {"B": [[8.749, 2.288, 3.077], [10.58, 5.496, 6.5]], "O": [[4.986, 7.235, 0.632], [9.366, 5.533, 10.839], [0.338, 4.755, 11.474], [4.747, 10.796, 7.676], [5.364, 4.0, 3.619], [7.826, 4.491, 8.965], [7.74, 6.669, 6.695], [9.858, 2.867, 3.575], [1.402, 2.458, 7.546], [4.589, 9.035, 5.679], [11.473, 0.28, 4.276], [3.389, 3.486, 6.223], [9.834, 7.867, 3.1], [2.206, 2.909, 11.528], [8.7, 0.409, 10.375], [1.246, 8.921, 7.343], [6.176, 8.634, 7.848], [11.196, 2.197, 0.013], [0.964, 3.409, 5.141], [3.807, 1.657, 1.733], [3.878, 0.154, 9.935], [11.285, 7.068, 0.493], [4.785, 11.55, 3.525], [0.685, 9.464, 3.216], [2.182, 11.497, 2.843], [4.004, 4.235, 1.34], [4.28, 6.338, 2.908], [0.753, 3.404, 2.155], [11.348, 11.057, 6.78], [2.851, 4.398, 3.756], [4.085, 8.894, 2.545], [6.91, 8.686, 3.548], [7.006, 10.057, 9.903], [9.113, 11.519, 5.484], [10.326, 5.273, 5.21], [8.977, 9.045, 6.411], [6.461, 7.521, 10.15], [2.659, 4.444, 8.54], [7.556, 5.407, 3.678], [4.071, 2.21, 8.404], [3.401, 6.043, 10.284], [6.706, 5.262, 11.281], [6.715, 10.377, 5.904], [2.39, 7.36, 1.231], [1.176, 7.61, 9.682], [7.505, 2.673, 3.502], [0.678, 6.158, 3.376], [11.196, 4.465, 7.238], [8.137, 11.215, 7.894], [10.271, 6.685, 7.168], [8.822, 1.349, 2.064], [4.717, 2.465, 10.968], [6.853, 3.933, 5.785], [1.899, 10.533, 5.316], [8.279, 3.195, 11.242], [2.192, 11.299, 7.859], [10.674, 1.962, 6.284], [3.138, 9.267, 9.175], [2.985, 6.989, 7.862], [5.078, 5.434, 8.148], [6.325, 1.054, 9.379], [10.021, 5.164, 1.862], [8.58, 8.109, 8.754], [3.037, 1.826, 4.297], [7.589, 7.314, 1.042]], "Si": [[1.283, 10.452, 6.81], [1.15, 10.827, 3.885], [3.501, 0.845, 3.092], [2.902, 3.09, 7.719], [0.736, 3.207, 0.587], [8.274, 10.518, 6.433], [2.107, 8.188, 8.494], [3.694, 2.806, 0.622], [8.019, 4.621, 10.562], [6.428, 6.834, 0.045], [4.161, 4.738, 2.885], [3.613, 5.746, 8.701], [5.512, 9.669, 6.815], [3.93, 7.487, 1.818], [10.647, 0.458, 5.66], [7.093, 8.61, 9.193], [8.945, 7.622, 7.227], [3.478, 10.769, 8.688], [0.221, 3.086, 6.612], [10.491, 5.638, 0.415], [7.539, 11.505, 9.381], [4.789, 1.487, 9.68], [2.598, 3.258, 4.834], [6.896, 4.015, 4.16]], "Zr": [[1.689, 6.453, 11.154], [9.303, 1.657, 0.205], [11.11, 4.428, 3.498], [0.118, 7.724, 2.506], [8.031, 7.198, 2.96], [5.271, 9.663, 3.906], [6.838, 5.072, 7.369]]}}, "structure_relaxed_by_dft": {"cubic_cell_side_angstrom": 11.553, "positions_angstrom": {"B": [[8.744, 2.267, 3.09], [10.587, 5.512, 6.496]], "O": [[4.979, 7.239, 0.625], [9.339, 5.534, 10.838], [0.311, 4.737, 11.465], [4.75, 10.785, 7.675], [5.356, 3.999, 3.612], [7.825, 4.472, 8.964], [7.751, 6.662, 6.684], [9.853, 2.85, 3.59], [1.41, 2.461, 7.544], [4.577, 9.027, 5.663], [11.479, 0.302, 4.275], [3.386, 3.512, 6.223], [9.843, 7.851, 3.088], [2.21, 2.928, 11.511], [8.697, 0.377, 10.365], [1.242, 8.925, 7.349], [6.17, 8.612, 7.822], [11.189, 2.178, 0.022], [0.965, 3.407, 5.139], [3.799, 1.682, 1.737], [3.879, 0.162, 9.934], [11.27, 7.055, 0.501], [4.806, 0.01, 3.522], [0.684, 9.47, 3.229], [2.196, 11.499, 2.847], [3.998, 4.26, 1.33], [4.281, 6.35, 2.91], [0.766, 3.402, 2.154], [11.337, 11.059, 6.772], [2.845, 4.403, 3.748], [4.072, 8.909, 2.532], [6.901, 8.65, 3.557], [6.972, 10.045, 9.88], [9.107, 11.531, 5.47], [10.326, 5.275, 5.205], [8.966, 9.052, 6.387], [6.462, 7.495, 10.133], [2.668, 4.442, 8.555], [7.563, 5.38, 3.685], [4.084, 2.215, 8.394], [3.407, 6.054, 10.292], [6.682, 5.236, 11.279], [6.701, 10.378, 5.888], [2.384, 7.346, 1.234], [1.168, 7.607, 9.691], [7.498, 2.65, 3.518], [0.672, 6.143, 3.364], [11.207, 4.48, 7.237], [8.121, 11.209, 7.878], [10.282, 6.708, 7.153], [8.818, 1.325, 2.073], [4.725, 2.477, 10.963], [6.839, 3.911, 5.793], [1.909, 10.543, 5.322], [8.288, 3.18, 11.26], [2.195, 11.3, 7.861], [10.665, 1.976, 6.29], [3.14, 9.26, 9.175], [2.972, 6.982, 7.859], [5.084, 5.444, 8.153], [6.327, 1.058, 9.373], [9.999, 5.144, 1.864], [8.576, 8.122, 8.738], [3.046, 1.832, 4.309], [7.582, 7.285, 1.04]], "Si": [[1.282, 10.455, 6.814], [1.161, 10.836, 3.892], [3.512, 0.86, 3.095], [2.91, 3.095, 7.719], [0.735, 3.204, 0.582], [8.261, 10.526, 6.41], [2.102, 8.186, 8.498], [3.698, 2.825, 0.618], [8.006, 4.602, 10.567], [6.416, 6.814, 0.036], [4.157, 4.747, 2.882], [3.615, 5.751, 8.707], [5.504, 9.66, 6.802], [3.925, 7.493, 1.812], [10.641, 0.475, 5.656], [7.077, 8.594, 9.174], [8.946, 7.634, 7.213], [3.48, 10.764, 8.69], [0.227, 3.092, 6.616], [10.469, 5.627, 0.418], [7.524, 11.489, 9.367], [4.792, 1.494, 9.677], [2.6, 3.267, 4.833], [6.884, 3.996, 4.167]], "Zr": [[1.684, 6.434, 11.147], [9.299, 1.622, 0.21], [11.105, 4.415, 3.501], [0.135, 7.728, 2.501], [8.036, 7.171, 2.957], [5.269, 9.661, 3.897], [6.841, 5.067, 7.367]]}}, "run_times": ["melt and quench on the learned potential PET-MAD-S 1.6 (with VASP's single points, to correct its pressure), 6 runs (98 to 103 atoms): 6,332 to 8,855 s each on 4 vCPUs (AMD EPYC).", "r²SCAN+rVV10 relaxation in VASP, 6 runs (98 to 103 atoms): 296 to 762 s each on 16 vCPUs (AMD EPYC, Intel Xeon).", "r²SCAN response to a field in VASP, 4 runs (98 to 103 atoms): 759 to 3,387 s each on 16 vCPUs (AMD EPYC, Intel Xeon).", "r²SCAN+rVV10 force constants in VASP, 4 runs (98 to 103 atoms): 474 to 570 s each on 16 vCPUs (AMD EPYC, Intel Xeon).", "r²SCAN+rVV10 elastic constants in VASP, 6 runs (98 to 103 atoms): 629 to 1,182 s each on 16 vCPUs (AMD EPYC, Intel Xeon).", "HSE06 levels in VASP, 4 runs (98 to 103 atoms): 159 to 238 s each on 16 vCPUs (AMD EPYC, Intel Xeon).", "r²SCAN optical spectrum in VASP, 4 runs (98 to 103 atoms): 385 to 1,317 s each on 16 vCPUs (AMD EPYC, Intel Xeon)."]}